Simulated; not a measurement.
{"fragment": "IrCl3", "formula": "IrCl3", "covered_by": "Al*, 12 in the cell, or 11.6 a nm²", "face": "Ir(111)", "about": "Part of a network of reactions for the thermal atomic layer deposition of Ir on itself. The slab was cut from the crystal at rev-vdW-DF2's lattice (a = 3.859 Å), and is 11.1 Å thick, with its lowest 67% of atoms held. In rev-vdW-DF2's tests of this slab with Cl, CO and an adatom, a finer k-mesh than the energies' moved an energy of adsorption by up to 0.02 eV (1.0%), a wider cell (where the site was the same) by 0.05 eV (2.3%), and more held layers by 0.06 eV (2.9%), where the percentages are of those energies' mean size.", "method": "Plane-wave PAW DFT in our DFT code. rev-vdW-DF2 made the structures and vibrations, from starts that learned potentials proposed, and r²SCAN+rVV10, optB88-vdW and RPBE are single points on those structures. optB88-vdW is close kin to rev-vdW-DF2, so their agreement shows little. RPBE has no dispersion, so it binds large fragments too weakly, to the slab and to each other. A star marks what is adsorbed. Energies are electronic, with no zero-point energy unless they say so. PET-MAD ran with D3 dispersion. The slab is Ir96, with its lowest 64 atoms held, in a cell of 1.03 nm² by 32.5 Å, with a dipole correction. Its k-mesh is 2×2 shifted for structures and 3×3 shifted for energies, which are extrapolated from a Gaussian smearing of 0.2 eV. Each energy had a search for lower electronic states. rev-vdW-DF2's also tested for a magnet, and the other methods have spin only where it found one. In a bond or a structure the slab's atoms are marked (s) and the layer's (l), and z is from the slab's highest atom under the layer alone. Atoms count as bonded within 1.22 times the sum of their covalent radii plus 0.1 Å, and hollows of different stacking aren't told apart. Wavenumbers are with the slab held still, so by the reduced mass the stretch of a bond to one of its atoms is too low, by up to about half where that atom is much the lighter. The layer is held still too, so the stretch of a heavy atom's bond to one of its light atoms can be several times too low. The layer serves as the surface. Its atoms stay near their places in the lowest arrangement found in which all touch the slab, and none of the slab's moves by over about 1.8 Å. Each energy is taken against that layer alone. Whatever the equation names is added to the whole layer. Whether such a layer would form, or last at a process's temperature, isn't tested here.", "the_layer_alone_in_rev-vdW-DF2": {"copies_by_their_bonds": {"Al to 3 Ir": 12}, "contacts_of_bonding_length_between_copies": {"Al–Al": 24}}, "known_errors": ["Against 9 binding energies of H, O and small molecules on Ru, Rh and Ir, derived from measurements, the mean absolute error was 0.33 eV (29% of the mean size) in rev-vdW-DF2, 0.49 (43%) in r²SCAN+rVV10, 0.33 (29%) in optB88-vdW and 0.29 (25%) in RPBE. In rev-vdW-DF2, all of them were too strong. RPBE's error is mostly that of NH₃ and two alkanes, which it binds too weakly or not at all. In rev-vdW-DF2, 7 differences between them of over 0.2 eV (0.61 on average) were 25% off, and 100% had the right sign. So rev-vdW-DF2 missed our pass mark (0.2 eV and 25%, with differences under 50% off and 85% right in sign). Trends between faces are barely tested. No measured case had a halogen, a precursor or a large ligand, or was on Mo or a compound.", "In all 26 whole reactions that were checked against tabulated enthalpies (of metal halides, carbonyls and RuO₄), all four methods put the way from the gaseous precursor to the film too far uphill, by a mean 1.6 to 1.9 eV a molecule (47% to 57% of the mean size). Their spread doesn't show this error, and how it's shared among the steps is unknown.", "That check is of clean faces. Among spectators only two values were checked, water's binding among O on Ru and CO's barrier to burning among O on Rh (with 0.44 of a layer, against the measured 0.5), and the mean absolute error was 0.18 eV (20% of the mean size) in rev-vdW-DF2, 0.33 (37%) in r²SCAN+rVV10, 0.18 (21%) in optB88-vdW and 0.27 (30%) in RPBE. These are too few for a pass.", "A lower arrangement may exist. A fragment that is no step's reactant has seldom had such a start.", "Of 161 random states and tops on covered faces, a search twice as long from another seed found one lower by over 0.1 eV for 29 (18%), by 1.12 eV at most, and only a higher one for 25. It found one for 1 of the 2 that had none.", "In 14 random cases with no spin in the narrower cells, VASP's r²SCAN+rVV10 gave the saddles' heights over their two ends within 0.008 eV of this program's on average (1.0% of their mean size), and 0.04 eV at worst."], "search": "The learned potential PET-MAD relaxed 112 starts, and then 64 changes to the lowest. The starts brought the free molecule down onto the layer, so a lower form may lie behind a barrier. Another learned potential relaxed the lowest again, with more starts. DFT relaxed 4 of the proposed structures.", "reaction": "IrCl3(g) → IrCl3*", "its_energy_eV": {"covered": {"rev-vdW-DF2": -5.89, "r²SCAN+rVV10": -6.17, "optB88-vdW": -5.94, "RPBE": -4.64, "range": "1.53 eV, 27% of their mean size (0.28 eV without RPBE)", "signs": "agree"}}, "in_rev-vdW-DF2": {"bonded": "Ir to 3 Al; Cl to 1 Al (×2)", "bonds_to_the_slab_Å": {"Ir1–Al(l)": [2.45, 2.45, 2.61], "Cl2–Al(l)": [2.28], "Cl4–Al(l)": [2.29]}, "own_bonds_Å": {"Ir1–Cl2": 2.38, "Ir1–Cl3": 2.35, "Ir1–Cl4": 2.39}, "bader_charge_e": -2.83, "bader_charges_e": {"Ir1": -1.08, "Cl2": -0.62, "Cl3": -0.48, "Cl4": -0.65}, "work_function_eV": {"the_layer_alone": 4.6, "with_it": 5.73}, "structure_Å": "Ir1 0.00 0.00 3.90; Cl2 -2.30 -0.56 4.15; Cl3 0.26 -0.52 6.17; Cl4 2.26 0.76 4.08; Al(l) -0.27 1.50 1.98; Al(l) -1.59 -0.81 1.99; Al(l) 1.17 -1.02 2.01; Al(l) 2.82 1.34 1.93"}, "notes": ["So that value says nothing of the layer's effect, and isn't given."], "doubts": ["Some of these results are doubtful; see the notes after them."], "notes_on_the_results": {"doubts": ["In rev-vdW-DF2 3 of 4 starts of IrCl3* didn't stay as they were. The lowest of those became IrCl* + 2 Cl*, 1.77 eV below the given state, which may be short-lived.", "On PET-MAD 106 of 112 starts of IrCl3* broke up, so it may split as it lands. Its state is only the lowest that stayed whole."]}, "run_times": ["a search for a fragment's layers with the learned potential PET-MAD (116 atoms): 816 s on 16 vCPUs (AMD EPYC).", "anneals by molecular dynamics, and relaxations with a learned potential, and not DFT (108 atoms): 103 s on one shared H100.", "relaxations with a learned potential, and not DFT, 2 runs (108 to 112 atoms): 1 to 24 s each on one shared H100.", "rev-vdW-DF2 relaxation of a slab in our DFT code, 9 runs (108 to 112 atoms): 67 to 5,458 s each on 16 vCPUs (AMD EPYC, Intel Xeon).", "rev-vdW-DF2 single point on a slab in our DFT code, with a search for lower electronic states, 4 runs (108 to 112 atoms): 66 to 807 s each on 16 vCPUs (AMD EPYC).", "a search for a fragment's poses with the learned potential PET-MAD (112 atoms): 1,765 s on 16 vCPUs (Intel Xeon).", "r²SCAN+rVV10 single point on a slab in our DFT code, with a search for lower electronic states, 2 runs (108 to 112 atoms): 328 to 620 s each on 16 vCPUs (AMD EPYC, Intel Xeon).", "optB88-vdW single point on a slab in our DFT code, with a search for lower electronic states, 2 runs (108 to 112 atoms): 108 to 156 s each on 16 vCPUs (AMD EPYC, Intel Xeon).", "RPBE single point on a slab in our DFT code, with a search for lower electronic states, 2 runs (108 to 112 atoms): 73 to 89 s each on 16 vCPUs (AMD EPYC).", "rev-vdW-DF2 force constants of an adsorbate by finite differences in our DFT code (112 atoms): 570 s on 16 vCPUs (AMD EPYC)."]}